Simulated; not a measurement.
{"formula": "CsLaMnCl6", "space_group": "P312", "property": "magnetic ground state among collinear orders", "method": {"name": "r²SCAN+U+rVV10 (U = 1.7 eV on Mn)", "program": "dft", "known_error": "On oxides and halides with a U in our tests, it told rightly whether a magnet has a net moment or is an antiferromagnet in 158 of 184, missed measured ordered moments by 0.3 μB on average, and gave an order to 10 of 11 that really have none. Its competing phases and elements may have used any of our builds. Put on one zero, their energies agreed within 0.13 meV per atom in nine of ten, but about one magnetic run in fifty ended in another state."}, "notes": ["The moments are spins alone, and a site's is that within a sphere whose radius is about 0.4 of its atom's shortest bond.", "In our tests on five chlorides and bromides, the gap in r²SCAN with a U was up to 1.5 eV too narrow."], "caution": "Some of these results are doubtful; see the notes after them.", "structure": {"cell": {"a": 6.977, "c": 7.488}, "sites": [["Cs", "1a", 0, 0, 0], ["La", "1d", "1/3", "2/3", 0.5], ["Mn", "1f", "2/3", "1/3", 0.5], ["Cl", "6l", 0.3867, 0.0259, 0.2976]], "relaxed_in": "r²SCAN+U+rVV10 (U = 1.7 eV on Mn)", "starting_structure": "a calculated one from the Alexandria database"}, "values": {"magnetic_order": "ferromagnetic", "kind_of_order_is_decided_in_this_method": false, "net_moment_μB_per_formula_unit": 5.0, "magnetisation_T": 0.18, "site_moments_μB": {"Mn": 4.51}}, "ground_state": {"method": "r²SCAN+U+rVV10", "program": "dft", "energy_above_hull_meV_per_atom": 102}, "notes_on_the_results": {"notes": ["The lowest orders that were compared lie within 1 meV per magnetic atom of each other, so in this method the crystal would order only below about 10 K, if at all, unless other pairs of spins couple more strongly.", "The magnetic order is undecided, since the lowest states are too close to rank with confidence. One of them has opposed spins and no net moment, and the values are for another.", "This is the lowest state found from four collinear starts. With the full k-points, and relaxed only where that promised a gain, the best other state, in which the share of Mn–Mn pairs that are opposed is 2/3 at 6.98 Å and all at 7.49 Å, lies within 0.1 meV per Mn of it."]}}